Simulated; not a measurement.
{"formula": "RbEu3F10", "space_group": "Fm-3m", "property": "phonon spectrum", "method": {"name": "harmonic phonons by finite displacements in r²SCAN", "program": "The DFT code for the forces and phonopy 4.13 for the interpolation, with our own scripts for the force constants and sums", "known_error": "In our tests of r²SCAN on magnetic insulators, mostly with a U, the highest optical frequency at Γ, without any longitudinal shift, was typically 1% from the measured one and at worst 35% (17 crystals), and the entropy, which lacks the spins' part, up to 22% too low (4)."}, "notes": ["The force constants are from frozen waves at 3 distinct wavevectors, on a superlattice that is at least 16 Å across.", "The LO–TO splitting is from Born charges and ε∞ found by perturbation theory with PBEsol+U, on the crystal as relaxed in PBEsol+U, with a U of 8.8 eV on Eu, so the longitudinal modes and the highest frequency are less sure than the rest.", "The optical frequencies at Γ are without the shift of the longitudinal modes.", "The sums over the modes are given whether or not the crystal survives to each temperature, and leave out anharmonicity, thermal expansion and the spins' part.", "An instability between the calculated wavevectors could be missed, as could a weak one to a uniform strain.", "The Debye temperature is that of a Debye spectrum with the same mean frequency, and can lie far from the usual one, which rests on the sound waves.", "The dispersion's lines are in the reciprocal axes of the conventional cell, and run from Γ up to the wave that doubles the primitive cell. A point with * is interpolated, which is least sure for the lowest branches, and can make a real mode imaginary. At ζ = 0 the longitudinal modes have their shift for that direction.", "The remaining notes are on the crystal's structure and ground state.", "r²SCAN puts Eu's filled 4f levels too high, which narrows the gap of a compound of divalent Eu or closes it, and its volume can be 5% too small. It also binds trivalent Eu too weakly, by about 0.6 eV for each Eu atom beyond its usual error, in our test against measurement.", "Beside the open 4f shell of trivalent Ce, Eu or Yb, the gap in r²SCAN usually opens at the 4f levels, and was 4 to 8 times too narrow in our tests on five oxides.", "r²SCAN can choose the wrong magnetic order, or give one to a crystal that really has none."], "caution": "The crystal's structure or ground state is in some doubt; see the notes after the results.", "values": {"has_imaginary_modes": false, "highest_frequency_cm-1": 513, "optical_frequencies_at_gamma_cm-1": [29, 29, 29, 67, 67, 67, 76, 76, 76, 97, 97, 97, 106, 106, 118, 118, 123, 123, 123, 136, 136, 136, 146, 146, 146, 165, 165, 165, 171, 179, 179, 179, 209, 209, 209, 209, 209, 213, 218, 218, 227, 227, 227, 228, 228, 228, 241, 241, 241, 248, 248, 248, 269, 276, 276, 276, 291, 314, 314, 314, 323, 323, 323, 325, 325, 325, 325, 335, 340, 340, 361, 361, 361, 361, 361, 361, 465, 465, 465, 474, 474], "highest_longitudinal_frequency_at_gamma_cm-1": 513, "frequencies_at_zone_boundary_cm-1": {"X": [44, 61, 61, 61, 61, 68, 73, 73, 78, 83, 83, 89, 89, 102, 104, 106, 110, 110, 114, 114, 129, 129, 130, 135, 142, 142, 142, 144, 151, 171, 176, 182, 184, 187, 187, 191, 198, 198, 203, 203, 207, 211, 211, 219, 219, 228, 231, 231, 235, 235, 246, 246, 249, 252, 263, 264, 264, 278, 303, 307, 309, 309, 309, 310, 316, 316, 317, 324, 332, 332, 336, 346, 352, 357, 357, 361, 366, 366, 404, 470, 470, 478, 485, 507], "L": [45, 45, 51, 51, 66, 67, 67, 75, 75, 76, 76, 80, 104, 104, 105, 111, 111, 111, 118, 118, 121, 121, 125, 136, 136, 144, 144, 161, 165, 166, 171, 171, 177, 177, 182, 186, 186, 190, 205, 205, 208, 217, 217, 229, 230, 230, 233, 233, 245, 246, 254, 254, 255, 255, 256, 256, 259, 267, 286, 305, 305, 310, 316, 317, 317, 320, 324, 332, 332, 339, 339, 347, 349, 357, 357, 364, 364, 366, 389, 466, 466, 482, 482, 508]}, "dispersion_cm-1": {"(ζ, 0, 0)": {"ζ = 0": [0, 0, 0, 29, 29, 29, 67, 67, 67, 76, 76, 80, 97, 97, 97, 106, 106, 118, 118, 123, 123, 123, 135, 135, 135, 146, 146, 164, 165, 165, 165, 171, 179, 179, 179, 209, 209, 209, 209, 209, 213, 218, 218, 227, 227, 228, 228, 228, 229, 241, 241, 248, 248, 248, 269, 276, 276, 276, 287, 291, 314, 314, 323, 323, 323, 325, 325, 325, 325, 335, 340, 340, 361, 361, 361, 361, 361, 361, 383, 465, 465, 474, 474, 513], "ζ = 1/2*": [36, 36, 37, 55, 55, 64, 67, 67, 69, 77, 77, 82, 94, 94, 101, 107, 108, 116, 122, 124, 124, 128, 129, 129, 134, 145, 145, 155, 161, 169, 169, 169, 177, 187, 187, 194, 199, 203, 207, 207, 209, 214, 218, 228, 228, 229, 230, 230, 233, 233, 243, 247, 247, 258, 266, 270, 271, 271, 294, 298, 312, 312, 319, 319, 320, 321, 322, 323, 329, 329, 337, 343, 357, 358, 358, 361, 365, 365, 396, 468, 468, 476, 479, 511], "ζ = 1": [44, 61, 61, 61, 61, 68, 73, 73, 78, 83, 83, 89, 89, 102, 104, 106, 110, 110, 114, 114, 129, 129, 130, 135, 142, 142, 142, 144, 151, 171, 176, 182, 184, 187, 187, 191, 198, 198, 203, 203, 207, 211, 211, 219, 219, 228, 231, 231, 235, 235, 246, 246, 249, 252, 263, 264, 264, 278, 303, 307, 309, 309, 309, 310, 316, 316, 317, 324, 332, 332, 336, 346, 352, 357, 357, 361, 366, 366, 404, 470, 470, 478, 485, 507]}, "(ζ, ζ, 0)": {"ζ = 0": [0, 0, 0, 29, 29, 29, 67, 67, 67, 76, 76, 80, 97, 97, 97, 106, 106, 118, 118, 123, 123, 123, 135, 135, 135, 146, 146, 164, 165, 165, 165, 171, 179, 179, 179, 209, 209, 209, 209, 209, 213, 218, 218, 227, 227, 228, 228, 228, 229, 241, 241, 248, 248, 248, 269, 276, 276, 276, 287, 291, 314, 314, 323, 323, 323, 325, 325, 325, 325, 335, 340, 340, 361, 361, 361, 361, 361, 361, 383, 465, 465, 474, 474, 513], "ζ = 1/2*": [45, 49, 57, 57, 59, 67, 70, 71, 74, 75, 79, 87, 90, 92, 104, 110, 111, 112, 119, 124, 124, 127, 129, 130, 132, 140, 149, 163, 163, 167, 168, 172, 176, 180, 180, 191, 193, 199, 201, 204, 209, 211, 225, 226, 230, 230, 231, 236, 237, 237, 244, 252, 255, 257, 258, 258, 267, 268, 297, 303, 305, 310, 316, 318, 318, 320, 323, 324, 332, 337, 339, 345, 354, 354, 355, 364, 365, 365, 393, 466, 472, 478, 483, 507], "ζ = 1": [44, 61, 61, 61, 61, 68, 73, 73, 78, 83, 83, 89, 89, 102, 104, 106, 110, 110, 114, 114, 129, 129, 130, 135, 142, 142, 142, 144, 151, 171, 176, 182, 184, 187, 187, 191, 198, 198, 203, 203, 207, 211, 211, 219, 219, 228, 231, 231, 235, 235, 246, 246, 249, 252, 263, 264, 264, 278, 303, 307, 309, 309, 309, 310, 316, 316, 317, 324, 332, 332, 336, 346, 352, 357, 357, 361, 366, 366, 404, 470, 470, 478, 485, 507]}, "(ζ, ζ, ζ)": {"ζ = 0": [0, 0, 0, 29, 29, 29, 67, 67, 67, 76, 76, 80, 97, 97, 97, 106, 106, 118, 118, 123, 123, 123, 135, 135, 135, 146, 146, 164, 165, 165, 165, 171, 179, 179, 179, 209, 209, 209, 209, 209, 213, 218, 218, 227, 227, 228, 228, 228, 229, 241, 241, 248, 248, 248, 269, 276, 276, 276, 287, 291, 314, 314, 323, 323, 323, 325, 325, 325, 325, 335, 340, 340, 361, 361, 361, 361, 361, 361, 383, 465, 465, 474, 474, 513], "ζ = 1/4*": [30, 30, 44, 44, 46, 57, 67, 67, 71, 76, 76, 82, 92, 100, 100, 110, 110, 115, 115, 124, 127, 127, 129, 132, 132, 144, 144, 163, 164, 164, 166, 168, 178, 182, 182, 198, 198, 204, 208, 208, 209, 214, 214, 229, 229, 229, 234, 235, 235, 241, 241, 250, 252, 252, 265, 269, 270, 270, 287, 299, 310, 310, 319, 319, 322, 322, 323, 329, 329, 340, 340, 340, 356, 358, 358, 363, 363, 365, 386, 465, 465, 478, 478, 511], "ζ = 1/2": [45, 45, 51, 51, 66, 67, 67, 75, 75, 76, 76, 80, 104, 104, 105, 111, 111, 111, 118, 118, 121, 121, 125, 136, 136, 144, 144, 161, 165, 166, 171, 171, 177, 177, 182, 186, 186, 190, 205, 205, 208, 217, 217, 229, 230, 230, 233, 233, 245, 246, 254, 254, 255, 255, 256, 256, 259, 267, 286, 305, 305, 310, 316, 317, 317, 320, 324, 332, 332, 339, 339, 347, 349, 357, 357, 364, 364, 366, 389, 466, 466, 482, 482, 508]}}, "density_of_states": {"bin_width_cm-1": 40, "percent_of_modes": [1, 12, 10, 10, 12, 14, 10, 9, 11, 5, 0, 3, 3]}, "mean_frequency_cm-1": 223, "mean_frequency_by_element_cm-1": {"Rb": 77, "Eu": 148, "F": 260}, "debye_temperature_of_the_mean_frequency_K": 427, "widest_gap_cm-1": 61, "branch_groups": [{"branches": 58, "range_cm-1": [0, 278], "kinetic_energy_percent": {"F": 61, "Eu": 29, "Rb": 10}}, {"branches": 20, "range_cm-1": [286, 366], "kinetic_energy_percent": {"F": 96}}, {"branches": 1, "range_cm-1": [383, 404], "kinetic_energy_percent": {"F": 90}}, {"branches": 4, "range_cm-1": [465, 485], "kinetic_energy_percent": {"F": 97}}, {"branches": 1, "range_cm-1": [506, 513], "kinetic_energy_percent": {"F": 93}}], "zero_point_energy_meV_per_atom": 41.4, "vibrational_free_energy_meV_per_atom": {"50 K": 41, "100 K": 38, "200 K": 23, "298 K": -2, "600 K": -120, "1000 K": -334}, "vibrational_entropy_J_per_K_mol_atoms": {"50 K": 2.8, "100 K": 8.8, "200 K": 20.1, "298 K": 28.6, "600 K": 45.0, "1000 K": 57.5}, "isochoric_heat_capacity_J_per_K_mol_atoms": {"50 K": 5.4, "100 K": 12.5, "200 K": 19.7, "298 K": 22.3, "600 K": 24.2, "1000 K": 24.7}, "isochoric_specific_heat_at_298_K_J_per_g_K": 0.426, "mean_on_site_force_constant_N_per_m": {"Rb": 34, "Eu": 255, "F": 88}, "rms_displacement_along_one_axis_at_298_K_Å": {"Rb": 0.133, "Eu": 0.076, "F": 0.118}, "rms_displacement_along_one_axis_at_0_K_Å": {"Rb": 0.053, "Eu": 0.032, "F": 0.066}}, "structure": {"cell": {"a": 11.85}, "sites": [["Rb", "8c", 0.25, 0.25, 0.25], ["Eu", "24e", 0.2601, 0, 0], ["F", "32f", 0.3886, 0.3886, 0.3886], ["F", "48h", 0, 0.1652, 0.1652]], "relaxed_in": "r²SCAN", "starting_structure": "a measured one from the Crystallography Open Database"}, "ground_state": {"method": "r²SCAN", "program": "dft", "energy_above_hull_meV_per_atom": 0, "magnetic_order": "ferromagnetic", "kind_of_order_is_decided_in_this_method": false}, "notes_on_the_results": {"notes": ["The zone's boundary is listed only where a wave doubles the cell. The softest mode there has 70% of its kinetic energy on Eu and 30% on F, and moves the atoms mostly across the wavevector.", "The forces are those of its calculated ferromagnetic order at 0 K.", "The remaining notes are on the crystal's structure and ground state.", "Its Eu has a moment of about 6 μB, which marks it as trivalent, or nearly so. The real trivalent ion has no moment in its ground state, since its orbital moment, which is left out here, cancels its spin. r²SCAN also puts its one empty majority-spin 4f level at or just above the Fermi level, which closes any real gap or makes it far too narrow.", "The magnetic order is undecided, since the lowest states are too close to rank with confidence."]}, "run_times": {"this_property": ["r²SCAN single point, 27 runs (spin-polarised): from 19 s (28 atoms, 128 k-points) to 8.4 min (56 atoms, 64 k-points) on 16 vCPUs, summing to 92 min.", "PBEsol+U single point, 3 runs (28 atoms, spin-polarised): from 12 s (3×3×3 k-mesh) to 26 s (5×5×5 k-mesh) on 4 vCPUs (AMD EPYC), summing to 55 s.", "PBEsol+U search for the lowest filling of the orbitals (28 atoms, 2×2×2 k-mesh, spin-polarised, light settings): 75 s on 4 vCPUs (AMD EPYC).", "PBEsol+U relaxation (28 atoms, 3×3×3 k-mesh, spin-polarised, 5 steps): 9 s on 16 vCPUs (AMD EPYC).", "PBEsol+U single point with band energies (28 atoms, 5×5×5 k-mesh, bands at 22 k-points, spin-polarised): 21 s on 16 vCPUs (AMD EPYC).", "PBEsol+U single point with band energies (28 atoms, 5×5×5 k-mesh, bands at 2 k-points, spin-polarised): 27 s on 4 vCPUs (AMD EPYC).", "PBEsol+U DFPT permittivity and Born charges with their ground state (28 atoms, 3×3×3 k-mesh, spin-polarised): 1.8 min on 16 vCPUs (AMD EPYC).", "phonopy, phonon spectrum and thermal properties from given force constants (28 atoms): 7 s on 4 vCPUs (Intel Xeon).", "phonopy, phonon density of states from given force constants (28 atoms): 2 s on 4 vCPUs (Intel Xeon).", "phonopy, phonon dispersion from given force constants (28 atoms): 2 s on 4 vCPUs (Intel Xeon).", "Together these used 25 vCPU-hours."]}}